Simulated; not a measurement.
{"formula": "Zr6PdAu5", "space_group": "C2/m", "property": "orbital make-up of the electronic states", "method": {"name": "r²SCAN, with Löwdin's projections of the states", "program": "our DFT code", "known_error": "In our tests on 61 crystals, our DFT code and VASP agreed within 0.05 eV on a centre and 1 point on a share nine times in ten, but another choice of orbitals often changes a share by 10 to 60% of itself, and typically moves a centre by 0.1 eV, or by 0.3 for an early metal's d and 0.7 for a metal's p."}, "notes": ["Our DFT code projects the states on free atoms' orbitals, made orthogonal by Löwdin's method, and our own script averages over energy, so counts and shares are approximate.", "A shell's centre is the mean energy of the middle 80% of its filled states, over all its element's atoms, and its marks are the means around their 10% and 90% points. Its count includes its share of the bonds, so a formally empty shell has one too.", "Energies are from the Fermi level, and states are counted down to −12 eV, or −17 for Zr 4d. A shell may have gaps between its marks, so its centre is a mean and needn't be a level. Weight in a distant band can pull a mark far out, and the centre too.", "Densities of states are of both spins, and are converged to about 5%, except beside narrow peaks and in dips. Those at the Fermi level are averaged over about 0.1 eV, so beside a steep edge they take in its tail.", "The rest of the states lies in shells that aren't named, such as most elements' outer s, or in no orbital, as between the atoms. Most metals' empty p shells aren't projected on, so their neighbours' counts and shares take in part of that weight.", "These states are calculated without spin–orbit coupling, which would split Au 5d.", "The remaining notes are on the crystal's structure and ground state.", "r²SCAN can give a metal moments that are too large, or that the real one lacks, and can choose the wrong order."], "structure": {"cell": {"a": 14.744, "b": 6.525, "c": 5.032, "beta": 104.58}, "sites": [["Zr", "4g", 0, 0.2484, 0], ["Zr", "8j", 0.167, 0.2487, 0.7344], ["Pd", "2c", 0, 0, 0.5], ["Au", "2d", 0, 0.5, 0.5], ["Au", "4i", 0.1642, 0, 0.2546], ["Au", "4i", 0.333, 0, 0.7447]], "relaxed_in": "r²SCAN", "starting_structure": "a calculated one from the Alexandria database"}, "values": {"filled_shells": {"Zr 4d": {"electrons_per_atom": 3.1, "centre_eV": -2.21, "lower_mark_eV": -5.9, "upper_mark_eV": -0.3}, "Pd 4d": {"electrons_per_atom": 9.2, "centre_eV": -3.4, "lower_mark_eV": -4.7, "upper_mark_eV": -2.2}, "Au 5d": {"electrons_per_atom": 9.5, "centre_eV": -5.31, "lower_mark_eV": -6.2, "upper_mark_eV": -3.9}}, "states_at_the_fermi_level_per_eV_per_atom": 0.69, "mean_states_per_eV_per_atom_in_ranges_from_the_fermi_level": {"−1.5 to 0 eV": 0.77, "−0.3 to 0 eV": 0.75, "0 to 0.3 eV": 0.79, "0 to 1.5 eV": 0.8}, "shares_at_the_fermi_level_percent": {"Zr 4d": 71, "Au 5d": 7, "Pd 4d": 3, "the rest": 19}, "states_at_the_fermi_level_per_eV_per_atom_of_its_element": {"Zr 4d": 0.98, "Pd 4d": 0.22, "Au 5d": 0.12}}, "ground_state": {"method": "r²SCAN", "program": "our DFT code", "energy_above_hull_meV_per_atom": 64, "magnetic_order": "antiferromagnetic"}, "notes_on_the_results": {"notes": ["Within 1.5 eV of the Fermi level the density of states, per eV and atom and averaged over about 0.1 eV, is highest (1.09) at +0.80 eV. Within 1.5 eV of the Fermi level it is lowest (0.55) at the lower end of that range."]}, "run_times": {"this_property": ["Our DFT code, r²SCAN single point with density of states (24 atoms, 144 k-points, 847-point k-mesh for the density of states, spin-polarised): 15 min on 16 vCPUs (Intel Xeon)."]}}